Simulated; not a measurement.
{"subject": "AlSb with S on 6.25% of the Sb sites (1.1×10²¹ cm⁻³)", "series": ["Dopants on 6.25% of the Sb sites of AlSb (1.1×10²¹ cm⁻³)", "S on Sb in AlSb"], "host": {"name": "AlSb", "space_group": "F-43m", "conventional_vectors_ang": {"a": [6.158, 0.0, 0.0], "b": [0.0, 0.0, 6.158], "c": [0.0, -6.158, 0.0]}, "about": "Its lattice was relaxed beforehand in our DFT code, with r²SCAN+rVV10.", "conduction_edge_at": "0.88 of the way from Γ to X", "valence_edge_at": "Γ"}, "cell": {"about": "One neutral dopant in a periodic cell with the undoped lattice, so the dopants form an ordered array, all of them substitutional, with no pairs, clusters or compensating defects. It doesn't show whether so much can be dissolved, or how much of it would be active in a real sample. In particular, one neutral dopant can't form a negative DX centre by taking another's electron.", "formula": "Al16Sb15S", "nearest_dopants_apart_ang": 10.7, "vectors_ang": [[-6.158, 6.158, 6.158], [6.158, -6.158, 6.158], [6.158, 6.158, -6.158]]}, "structure": {"method": "r²SCAN in VASP 6.6.1 (our patched build), on a k-mesh of 3×3×3, through Γ, with our own optimiser. PBEsol first relaxed 6 starts with no symmetry in a cell of 64 atoms: the dopant on its site, with its neighbours moved out or in, with a bond broken in either of two ways, and shaken. r²SCAN then relaxed the lowest few there, each with the symmetry that it nearly had, and the best once more with no symmetry and a bond stretched. The lowest, and up to three others that might be lower at this concentration, were then relaxed in this cell. A form with less symmetry is taken only if it's lower by about 0.03 eV. In r²SCAN, a dopant whose valence differs from the replaced atom's began with a moment, and unless one is given lost it, or was lower without it. A hybrid's own relaxation, which wasn't run, might trap a carrier that this leaves free.", "site": "Sb site, beside 4 Al", "point_group": "-43m", "keeps_the_site's_symmetry": true, "dopant's_move_ang": 0.0, "bonds_ang": ["Al 2.512", "Al 2.512", "Al 2.512", "Al 2.512"], "the_replaced_atom's_bonds_ang": ["Al 2.667", "Al 2.667", "Al 2.667", "Al 2.667"], "atoms_near_the_dopant_ang": ["S 0.000 0.000 0.000", "Al -1.450 1.450 1.450", "Al -1.450 -1.450 -1.450", "Al 1.450 1.450 -1.450", "Al 1.450 -1.450 1.450"]}, "lattice_strain": {"method": "r²SCAN in VASP 6.6.1 (our patched build): the doped cell's stress, less the undoped cell's and corrected for the plane waves' cutoff and the forces left on its atoms, over the host's stiffness. This is the strain that would free the cell, to first order, averaged over the dopant's orientations. It includes the free carriers' own effect. The bands below are at the undoped lattice, and the gap's further change is the undoped host's under this strain, in r²SCAN.", "known_error": "Against measured lattices, for 17 dopants in Si, Ge, diamond, GaAs, GaSb and two oxides, the median error in the strain over the dopants' density was 0.25 Å³, or 9%, with every sign right, which passed our check. In those oxides, Nb's in SrTiO₃ was 1% too large, and Sn's in In₂O₃ 37% too small. It has no layered host.", "mean_linear_strain_percent": -0.606, "linear_strain_over_the_dopants'_density_ang3": -5.66, "gap's_further_change_eV": -0.025}, "bands": {"method": "Each method is a self-consistent run in VASP 6.6.1 (our patched build) on the structure above, with a Gaussian smearing of 0.08 eV and no spin–orbit coupling. Our own script unfolds its orbitals by projecting them on the host's Bloch states. A doped cell's band edge is where most of the weight of the host's edge state has gone, so the dopant's own states may lie in the gap beyond it. Where the dopant splits degenerate states, an edge or valley is the mean of those that fold onto one k-point of the cell. Changes are from the same cell with no dopant, and an edge's own shift is against the mean potential at the cores of the host's atoms beyond the dopant's neighbours. A share on an atom is that of the weight within all the atoms' spheres. Carriers count as free where over half of their orbital (or 35%, if that gives a whole number of them) lies on the host's few states nearest the edge, or nearly all on its nearest dozen, and the edge itself holds some. Two filled orbitals that share one such state evenly count as one. The plane waves reach 330 eV, with the PAW files Al_GW, S_GW and Sb_GW. The undoped host's Fermi surface for that many carriers comes from fine k-meshes of its primitive cell, in the same method, at 0 K, and gives the rigid bands' values. The unfolded band's shift and slope at 4 pairs of k-points then give the values with the dopant, and those with the same carriers in a uniform background in its place. Those points lie away from the array's Bragg planes, on HSE06's surface for the nearest of 0.5, 1, 2 or 3 carriers in the cell. An ordered array also slows an orbital just by mixing in the host's states that it folds nearby, as a random alloy wouldn't. So the slope is divided by that which the same mixture of up to 14 of the nearest would have in the rigid bands. The Fermi level and the edges keep the array's repulsion between those states, except among nearly level ones, whose mean is taken. The optical mass is ne²/ε₀ωp², with ωp unscreened, so a measured plasma edge lies lower by about √ε∞. It has no enhancement by phonons. None of these functionals has the carriers' dynamical screening, which narrows a real doped crystal's gap, and only the hybrid has part of their exchange. Levels are from the doped cell's valence edge, and their ranges are over the k-points that were run. The dopant's own are the states with over a quarter of their weight on it, within the energies that were looked at. For these levels, an edge that isn't well defined is taken as the undoped cell's, aligned by the potential at the cores, or, in a cell with no free carriers or partly filled band, as its lowest empty level, if that is higher.", "known_error": "The masses missed our check against measured plasma energies: for 10 pairs of host and dopant, HSE06's median error was 32%, and the meta-GGAs' 19 to 34%. In HSE06, Mo in In₂O₃ got no mass, and counts as a miss. P in Ge was within 1%, Sn in In₂O₃ about 10% too light, C in GaAs 45% too heavy, and Nb in SrTiO₃ 65% too light. Two labs' masses for Al in ZnO themselves differ by a factor of 1.8. The rise of the absorption edge, or of the Fermi level over the valence edge, missed our check: for 10 donors in oxides and GaN, HSE06's was always above the measured one, by a median of 0.24 eV, or 82%, and the meta-GGAs' by 0.23 to 0.29 eV. It had the right order in 39 of the 41 pairs of one lab's samples that differ by over 0.05 eV. The gap's narrowing by carriers missed our check: for Si in β-Ga₂O₃ and Zn in GaAs, HSE06 gave only about 12% of that inferred from measurements, and the meta-GGAs about 5%. Which of a dopant's carriers are bound, and its own levels, weren't checked against measurements, and one dopant in a cell can't be a mixture of charge states. Mo on 6.25% of In₂O₃'s In sites has no free electrons here in HSE06, though measured Mo-doped films have 2 to 5×10²⁰ cm⁻³. In our tests on F in ZnO and Al in Si, a cutoff of 620 eV with finer grids moved the meta-GGAs' change of gap, Fermi level and mass by at most 1%. For Al in 54 atoms of Si, a finer k-mesh moved HSE06's by 3%, 1% and under 1%. The array's shape matters. For 147 dopants in two shapes of cell, scaled to one concentration, r²SCAN's change of gap differed by a median of 0.012 eV (28% of it), and for one in ten by over 0.04 eV, or more than its own size. Between two shapes of cell, for 120 donors and acceptors in r²SCAN, the dopant's effect on the Fermi level differed by a median of 0.006 eV (2% of its depth), and for one in ten by over 0.04 eV (9%). Its effect on the mass differed by under 4% of the mass for nine in ten.", "HSE06, a screened hybrid": {"k_mesh": "2×2×2, shifted off Γ", "spin": "It was started with a moment, and lost it.", "outcome": "The dopant mixes so strongly with the host's conduction band that its electrons are neither clearly free nor clearly bound, so they are given no number, Fermi level or mass.", "undoped_gap_eV": 1.738, "conduction_edge": {"note": "It isn't well defined, since the dopant spreads its weight over levels that lie well apart.", "split_between": [{"shift_eV": -0.216, "weight_percent": 45}, {"shift_eV": 0.049, "weight_percent": 48}]}, "valence_edge": {"shift_eV": -0.097, "weight_kept_percent": 90, "on_the_dopant_percent": 1.1}, "next_valleys": [{"band": "conduction", "at": "L", "from_the_edge_when_undoped_eV": 0.191, "change_eV": null}, {"band": "conduction", "at": "Γ", "from_the_edge_when_undoped_eV": 0.524, "change_eV": null}], "impurity_bands_in_the_gap": [{"range_at_its_few_k_points_eV": [1.37, 1.97], "on_the_dopant_percent": 7, "on_its_neighbours_percent": 21, "can_hold_electrons": 2}], "energies_looked_at_eV": [-1.0, 3.3], "notes": ["It may also have a state with a moment, as another method does. Their energies weren't compared.", "Its k-mesh is too coarse to give a wide band's mean level or filling, and may part one such band into several entries."]}, "r²SCAN, a meta-GGA": {"k_mesh": "6×6×6, shifted off Γ", "spin": "It was started with a moment, and lost it.", "outcome": "The dopant mixes so strongly with the host's conduction band that its electrons are neither clearly free nor clearly bound, so they are given no number, Fermi level or mass.", "undoped_gap_eV": 1.469, "conduction_edge": {"note": "It isn't well defined, since the dopant spreads its weight over levels that lie well apart.", "split_between": [{"shift_eV": -0.179, "weight_percent": 52}, {"shift_eV": 0.056, "weight_percent": 40}]}, "valence_edge": {"shift_eV": -0.098, "weight_kept_percent": 90, "on_the_dopant_percent": 1.2}, "next_valleys": [{"band": "conduction", "at": "L", "from_the_edge_when_undoped_eV": 0.229, "change_eV": null}, {"band": "conduction", "at": "Γ", "from_the_edge_when_undoped_eV": 0.626, "change_eV": null}], "conduction_band_at_the_level_that_one_electron_for_each_dopant_would_reach": {"slope_over_the_undoped_band's": 0.87, "at_each_pair_of_k_points": [0.87, 0.81, 0.9, 0.89], "with_only_the_seven_nearest_put_down_to_the_array": 0.81, "with_the_array's_own_slowing": 0.67, "weight_kept_percent": 56, "on_the_dopant_percent": 8.0, "mostly_in_its_shell": "s", "on_the_replaced_atom_when_undoped_percent": 3.4}, "notes": ["It may also have a state with a moment, as another method does. Their energies weren't compared."]}, "TASK, a meta-GGA made for band gaps": {"k_mesh": "6×6×6, shifted off Γ", "spin": "It was started with a moment, and the array's moments are all parallel. An edge's level is the two spins' mean.", "outcome": "States that aren't host-like lie at the Fermi level and pin it, so each dopant gives about 0.89 free electrons to the host's conduction band, or 9.5×10²⁰ cm⁻³. That is our estimate of what the band holds once it has one Fermi level with those states, whose own levels are held fixed. The run's coarse k-mesh counts 0.88. It's more sensitive still to the dopant's bonds, which are r²SCAN's in every method. ", "moment_bohr_magnetons": {"in_the_dopant's_sphere": 0.01, "in_its_neighbours'": 0.1}, "undoped_gap_eV": 2.083, "gap_change_eV": -0.104, "conduction_edge": {"shift_eV": -0.204, "weight_kept_percent": 52, "on_the_dopant_percent": 11.0, "split_in_the_majority_spin_between": [{"shift_eV": -0.29, "weight_percent": 51}, {"shift_eV": -0.052, "weight_percent": 36}], "minority_spin_over_majority_eV": 0.174}, "valence_edge": {"shift_eV": -0.1, "weight_kept_percent": 90, "on_the_dopant_percent": 1.0, "minority_spin_over_majority_eV": 0.007}, "next_valleys": [{"band": "conduction", "at": "L", "from_the_edge_when_undoped_eV": 0.373, "change_eV": -0.08}, {"band": "conduction", "at": "Γ", "from_the_edge_when_undoped_eV": 0.956, "change_eV": null}], "free_electrons": {"with_the_dopant": {"fermi_level_above_the_valence_edge_eV": 2.237}, "undoped_with_rigid_bands": {"fermi_level_above_the_conduction_edge_eV": 0.269, "optical_mass_in_electron_masses": 0.421, "unscreened_plasma_energy_eV": 1.77, "states_at_the_fermi_level_per_eV_cm3": 5.7e+21}}, "notes": ["We couldn't follow the unfolded band at the sampled k-points, where the dopant mixes strongly with it or another band crosses it, so it's given no mass, and its Fermi level takes the host's band as rigid beyond the edge."]}, "LAK, a meta-GGA made for gaps and bonding": {"k_mesh": "6×6×6, shifted off Γ", "spin": "It was started with a moment, and the array's moments are all parallel. An edge's level is the two spins' mean.", "outcome": "The dopant mixes so strongly with the host's conduction band that its electrons are neither clearly free nor clearly bound, so they are given no number, Fermi level or mass.", "moment_bohr_magnetons": {"in_the_dopant's_sphere": 0.01, "in_its_neighbours'": 0.06}, "undoped_gap_eV": 1.645, "conduction_edge": {"note": "It isn't well defined, since the dopant spreads its weight over levels that lie well apart.", "split_in_the_majority_spin_between": [{"shift_eV": -0.21, "weight_percent": 48}, {"shift_eV": 0.055, "weight_percent": 45}]}, "valence_edge": {"shift_eV": -0.102, "weight_kept_percent": 90, "on_the_dopant_percent": 1.1, "minority_spin_over_majority_eV": 0.004}, "next_valleys": [{"band": "conduction", "at": "L", "from_the_edge_when_undoped_eV": 0.216, "change_eV": null}, {"band": "conduction", "at": "Γ", "from_the_edge_when_undoped_eV": 0.706, "change_eV": null}], "conduction_band_at_the_level_that_one_electron_for_each_dopant_would_reach": {"slope_over_the_undoped_band's": 0.89, "at_each_pair_of_k_points": [0.88, 0.89, 0.89], "with_only_the_seven_nearest_put_down_to_the_array": 0.85, "with_the_array's_own_slowing": 0.76, "weight_kept_percent": 58, "on_the_dopant_percent": 7.6, "mostly_in_its_shell": "s", "on_the_replaced_atom_when_undoped_percent": 3.5}}}, "run_times": ["PBEsol relaxation of a doped cell in VASP, 6 runs (64 atoms): 208 to 713 s each on 8 vCPUs (AMD EPYC).", "r²SCAN relaxation of a doped cell in VASP (64 atoms): 441 s on 16 vCPUs (Intel Xeon).", "r²SCAN relaxation of a doped cell in VASP (64 atoms): 1,130 s on 32 vCPUs (AMD EPYC).", "r²SCAN relaxation of a doped cell in VASP, 2 runs (32 atoms): 222 to 268 s each on 8 vCPUs (AMD EPYC, Intel Xeon).", "r²SCAN bands of the doped cell in VASP, 2 runs (32 atoms): 325 to 721 s each on 16 vCPUs (AMD EPYC).", "r²SCAN stress of the doped cell in VASP (32 atoms): 570 s on 16 vCPUs (AMD EPYC).", "r²SCAN stress of the undoped cell in VASP (32 atoms): 611 s on 8 vCPUs (AMD EPYC).", "r²SCAN bands of the undoped cell in VASP (32 atoms): 301 s on 16 vCPUs (AMD EPYC).", "r²SCAN bands of the undoped cell with carriers in a uniform background in VASP (32 atoms): 332 s on 16 vCPUs (Intel Xeon).", "TASK bands of the doped cell in VASP (32 atoms): 509 s on 16 vCPUs (Intel Xeon).", "TASK bands of the undoped cell in VASP (32 atoms): 313 s on 16 vCPUs (Intel Xeon).", "TASK bands of the undoped cell with carriers in a uniform background in VASP (32 atoms): 288 s on 16 vCPUs (AMD EPYC).", "LAK bands of the doped cell in VASP (32 atoms): 691 s on 16 vCPUs (AMD EPYC).", "LAK bands of the undoped cell in VASP (32 atoms): 456 s on 16 vCPUs (AMD EPYC).", "LAK bands of the undoped cell with carriers in a uniform background in VASP (32 atoms): 324 s on 16 vCPUs (Intel Xeon).", "HSE06 bands of the doped cell in VASP (32 atoms): 1,220 s on 32 vCPUs (Intel Xeon).", "HSE06 bands of the undoped cell in VASP (32 atoms): 445 s on 32 vCPUs (Intel Xeon).", "HSE06 bands of the undoped cell with carriers in a uniform background in VASP (32 atoms): 551 s on 32 vCPUs (AMD EPYC)."]}